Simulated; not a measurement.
{"film": "Ru", "face": "Ru(0001)", "precursor": "Ru(EtCp)2", "co_reactants": ["CH3CH2I", "H2"], "abbreviations": {"EtCpH": "1-ethylcyclopentadiene, C7H10", "EtCp": "ethylcyclopentadienyl, C7H9"}, "about": "A calculated cycle of thermal atomic layer deposition (ALD), in growth on one face of the film itself, so it says nothing of nucleation on another material. Its values are calculated, and use a measurement only where they say so. The precursor and the process may never have been tried, and volatility wasn't calculated. * marks an adsorbed species, (g) a gas and (s) a solid. Formulas show which atoms are joined, and no multiple bonds.", "caveat": "In rev-vdW-DF2's tests of this slab with Cl, CO and an adatom, a finer k-mesh than the energies' moved an energy of adsorption by up to 0.01 eV (0.5%), a wider cell (where the site was the same) by 0.01 eV (0.6%), and more held layers by 0.07 eV (3.3%), where the percentages are of those energies' mean size.", "series": ["Thermal ALD on Ru(0001) with CH3CH2I and then H2, in which the metal's precursor changes", "Thermal ALD on Ru(0001) from Ru(EtCp)2, in which the co-reactant changes", "Thermal ALD from Ru(EtCp)2 and CH3CH2I and then H2, in which the film or its face changes"], "conditions": "Ru(EtCp)2 at 10 Pa for 2 s, then CH3CH2I at 100 Pa for 10 s, then H2 at 100 Pa for 10 s, each followed by 5 s in vacuum.", "method": {"slab": "The slab was cut from the crystal at rev-vdW-DF2's lattice (a = 2.711, c = 4.276 Å), and is 6.4 Å thick, with its lowest 50% of atoms held.", "dft": "Plane-wave PAW DFT in our DFT code. Each adsorbed fragment and each step was calculated alone on a slab about 11 to 14 Å wide. Learned potentials proposed poses and paths, and rev-vdW-DF2 gave the structures and the adsorbates' harmonic vibrations. r²SCAN+rVV10, optB88-vdW and RPBE are single points on those. optB88-vdW is close kin to rev-vdW-DF2, so their agreement shows little. RPBE has no dispersion, and can leave a molecule unbound on those structures, which acts as a false barrier to its landing, so its kinetics means little for bulky precursors.", "network": "The steps were listed by rule: the loss of each ligand, the scissions of small fragments, chosen transfers of H and of ligands, and the ways to volatile products. A step outside that list may be faster. A metal complex or silane that any of our cycles doses is taken only in the pose in which it lands, even where a step makes it on the face. Some have a form that is lower by 0.2 to about 2 eV, so such a step can be far too slow. A larger ligand breaks down only by the one or two routes that a rough search with the learned potential PET-MAD found easiest, and takes H in one order. That choice matters: for one Ru precursor, adding other cycles' carbon fragments cut the growth 7 to 600 times, and the precursor's own deposition thousands of times.", "rates": "Harmonic transition-state theory, on the adsorbates' own modes less a saddle's lowest, with those under 50 cm⁻¹ raised to that, and ideal gases with their full entropy. There's no tunnelling, and equivalent paths count once. Diffusion and a molecule's landing in its adsorbed state are assumed to have no barrier. An atom joins or leaves a solid, with no barrier, as a bare adatom. On a flat face a lone one usually lies well above the solid, so the last ligand may leave more easily at a real step or island. A metal atom can also do so with one of the face's O, as at a kink, and in a further run with one halogen. Either can give etching, which may or may not be real. Where DFT's layers of a compound film's own elements, or of Al or Zn, gather into islands, atoms also pass straight between those and the solids, which can speed etching as well as growth, though a step's values are a lone adatom's. Other atoms first have to leave theirs.", "simulation": "Our own mean-field rate equations, with 15 sites a nm² and nothing fitted to measurements, ran from the clean face for up to 100 cycles. Residues can go on building up for thousands, so even a growth that isn't marked as still changing may later fall, or stop. By-products never return, one with a metal, Si or B but no C or H leaves no faster than its vapour pressure in that functional allows (where it isn't also a reactant, and the calculated solids and 100 Pa of O2 can make it up; RPBE's is often many powers of ten above the others', and can give false etching), and the face keeps its structure. In a cycle, residues stay on top and block the face, and a solid that their chemical potentials favour is only noted. The precursor was also run by itself, on the steps that all its cycles on this face share, and once more with its metal's carbides, nitrides, oxides and phosphides free to grow and one atomic layer of the film within reach. Any carbon of its own can also become graphite, with no barrier, in a third such run, and in no other. In those three its own O, and its N except on a nitride, are crowded as its other fragments are. No other solid has a surface of its own, so the model can miss the growth of an oxide that ends a real window. The cycles ended sooner only where they repeated exactly, or were very slow to integrate. Any others are marked as still changing if their deposit varied by over 5% plus 0.005 atoms a nm² in the last 30, unless they swing. A swing's mean can depend on the time steps. Bare foreign adatoms that are under 1e-20 a site name no solid, unless the face also holds islands of them, or bare carbon chains.", "crowding": "A fragment's binding weakens as in DFT's layers of it, or of one with the same two or more atoms other than H, and steeply beyond the densest, which a small cell can make too sharp for a large ligand. Any other, and NH3, is raised by the layer's spreading pressure times its van der Waals footprint, and if it's volatile by at most its binding. Any attraction in DFT's layers is left out, unless single atoms gather into islands. A gas with a calculated vapour pressure counts as volatile above 1e-4 Pa, a sharp switch that can itself start or stop the growth. Only this cycle's own layers lend their curves, so another cycle on this face may crowd the same fragment differently. A molecule that may lie on top of the layer takes almost no room, so one that evaporates slowly can pile up past a layer. A metal complex's saddle is raised as its reactants are, and any other by the mean of its two sides. There are no hydrogen bonds between unlike species, so NH3 and H2O are hindered too much. In 5678 of our rev-vdW-DF2 calculations of a fragment or a saddle in a layer of another, made after this rule was chosen, the mean rise was 0.52 eV, and 0.80 eV by this rule, whose mean error was 0.50 eV (77% of the rises' mean size). 40% of those layers were of O, CO, Cl or F, and 75% on pure metals. A full layer can jam, since a step's products need their whole size in it, which can give a false lack of growth. Growth can be very sensitive to those sizes: making one residue 7% smaller cut one cycle's a hundredfold, and giving fragments that differ only in H their own sizes, in place of one, moved some onsets by over 200 K, in several functionals alike. The model also assumes that H crowds only H, that bare metal atoms crowd only each other, that a co-reactant's own O, N, halogen, Si, B, Al or Zn species crowd only each other (but for O beside a halide or oxide precursor), and that all the rest crowd each other. In DFT's layers those groups do crowd each other. The assumption stands in for a real layer's defects and for reactions on top of it, so the groups' amounts can add up to more than a real face holds. One further run has a single group. Where a layer was calculated in two cells, and its lone fragment binds more strongly in the wider one than in the narrower, that gain is left out, as is any smaller repulsion."}, "checks_against_measurements": ["This model missed our pass mark against published processes (70% of each outcome right, and temperatures within 50 K, better than guessing their median and 75% in order). So did an earlier version, whose cases guided its changes. It ran at its own doses, on flat faces, and is fitted to no case, but wasn't built blind to any. Growth counted, self-limited or not, at any temperature that the paper tried, unless one foreign solid stayed favoured. The figures are rev-vdW-DF2's. Its new cases are too few for a pass. Of 6 processes that grew the metal, it grew it in 3, but all of those are just old cases with one more dose. In 6 that grew an oxide or a nitride, it grew no metal, but nothing else either. For 7 precursors, its temperatures of decomposition were a mean 219 K from the published ones (42% of the absolute temperature; +162 K with its sign), or 120 K (23%; +40 K) if their carbon can become graphite, against 85 K for guessing their median. Many of the published ones are only upper bounds, and one is disputed. On the old cases, which are no test of the changes, it grew the metal in 19 of the 24 that did (RPBE in 4, and rev-vdW-DF2 in 2 if every adsorbate crowds every other), and wrongly in 3 of the 11 that didn't. It was off by 78 K (16%; +58 K) in 18 lowest reported temperatures of growth, against 47 K for guessing, and by 267 K (50%; +255 K) in 8 of decomposition, or 126 K (24%; +37 K) with graphite, against 86 K. Temperatures outside 50 to 650 °C count as those ends, and without graphite 9 of the 15 precursors didn't decompose below 650 °C. Most of the processes that grew the metal burn the ligands of Ru, Rh or Ir, and none confirms the model's growth from a chloride, or of a silicide or an aluminide.", "Against the tabulated enthalpies of 26 whole reactions of 12 precursors (halides, carbonyls and RuO₄), for each molecule of precursor, the mean absolute error was 1.57 eV (47% of the mean size) in rev-vdW-DF2, 1.59 (47%) in r²SCAN+rVV10, 1.94 (57%) in optB88-vdW and 1.76 (52%) in RPBE. Every one was too far uphill in every method, so the methods' spread doesn't show this error. VASP repeated three of them in all but RPBE, and was a further 0.05 to 0.36 eV uphill (2% to 13% of the error). In rev-vdW-DF2, 93 differences between them of over 0.3 eV (5.1 on average) were 15% off, and 95% had the right sign. So rev-vdW-DF2 missed our pass mark (0.5 eV and 15%). For 3 that burn two precursors' ligands, the mean absolute error was 5.53 eV (8.9% of the mean size) in rev-vdW-DF2, 4.46 (7.1%) in r²SCAN+rVV10, 5.67 (9.1%) in optB88-vdW and 4.88 (7.8%) in RPBE. So rev-vdW-DF2 missed our pass mark (the same).", "Against 15 barriers of small molecules on Ru, Rh, Ir and NiAl, derived from measurements (three are those of functionals that match molecular beams, one of them RPBE), the mean absolute error was 0.41 eV (46% of the mean size) in rev-vdW-DF2, 0.50 (55%) in r²SCAN+rVV10, 0.35 (39%) in optB88-vdW and 0.16 (18%) in RPBE. On average rev-vdW-DF2 put the 7 from the gas 0.56 eV (77%) too low, the 5 splittings on the surface 0.29 eV (31%) too low and the 3 recombinations 0.28 eV (22%) too high. In rev-vdW-DF2, 29 differences between them of over 0.2 eV (0.87 on average) were 58% off, and 86% had the right sign. So rev-vdW-DF2 missed our pass mark (0.2 eV and 25%, with differences under 50% off and 85% right in sign). RPBE met it. Trends between faces are barely tested. No measured case had a halogen, a precursor or a large ligand, or was on Mo or a silicide.", "Against 9 binding energies of H, O and small molecules on Ru, Rh and Ir, derived from measurements, the mean absolute error was 0.33 eV (29% of the mean size) in rev-vdW-DF2, 0.49 (43%) in r²SCAN+rVV10, 0.33 (29%) in optB88-vdW and 0.29 (25%) in RPBE. In rev-vdW-DF2, all of them were too strong. RPBE's error is mostly that of NH₃ and two alkanes, which it binds too weakly or not at all. In rev-vdW-DF2, 7 differences between them of over 0.2 eV (0.61 on average) were 25% off, and 100% had the right sign. So rev-vdW-DF2 missed our pass mark (0.2 eV and 25%, with differences under 50% off and 85% right in sign). Trends between faces are barely tested. No measured case had a halogen, a precursor or a large ligand, or was on Mo or a compound."], "this_network": {"fragments": 64, "steps": {"with a saddle": 73, "with an estimated top": 4, "dropped, since a fragment of theirs falls apart by itself": 2}, "layers": 8}, "how_steps_are_given": "Each functional's list is the reaction energy and the barrier (electronic, in eV), and log10 of the rate constant per second at 200, 300 and 400 °C. All are for the bare face, and count from reactants that lie apart, so crowding changes them. A rate is the constant times each reactant's coverage, and a landing's is for one site at its dose's pressure. The bonds and the prefactor are rev-vdW-DF2's, and the prefactor goes with the electronic barrier at 300 °C. The lists of fastest steps rank only scissions, chosen transfers and desorption, and not additions or most other reverse steps, which may be faster.", "cycle": {"simulation": "rev-vdW-DF2's at 475 °C", "outcome": "self-limited growth, with solid C favoured", "its last cycle's balance for each Ru atom, to two figures, without traces but with side reactions, which an endless supply of gas can make huge": "Ru(EtCp)2(g) + 47 CH3CH2I(g) → Ru(s) + 46 C2H4(g) + 4.4 C2H2(g) + 11 H2(g) + 16 I2(g) + 7.3 CH4(g) + 8.6 HI(g) + 7.2 I(g)", "doubt": "For its gases to leave at 475 °C, the model's crowding has to weaken their binding: I2's by at least 2.6 eV and I's by at least 1.4 eV. On a real face they may stay, or react in another way.", "route": "One closed route along that cycle's net flows, for one unit of Ru. Others run beside it, so its net reaction needn't be the balance. On balance this route takes up no CH3CH2I.", "net": {"reaction": "Ru(EtCp)2(g) + 5 H2(g) → Ru(s) + 7 C2H4(g)", "electronic energy, and free energy at 200, 300 and 400 °C with each gas at 1 bar, in eV": {"rev-vdW-DF2": [2.36, 1.04, 0.67, 0.32], "r²SCAN+rVV10": [2.46, 1.15, 0.77, 0.42], "optB88-vdW": [2.1, 0.78, 0.4, 0.05], "RPBE": [0.99, -0.33, -0.71, -1.06]}, "agreement": "The functionals disagree on the sign at 300 °C, where they differ by up to 1.48 eV, or 232% of its mean size.", "by_other_methods": {"about": "Enthalpy at 298 K, partly from measurement. The gases and the solid's free atoms are in each method, in Gaussians, with rev-vdW-DF2's vibrations. The atoms condense by their elements' measured enthalpies of sublimation (CRC Handbook, 2000), and a compound forms from its elements in rev-vdW-DF2. It has no spin–orbit coupling, whose lowering of a heavy atom would put deposition further downhill. No rate or simulation uses it. Against the tabulated enthalpies of 12 reductions of gaseous halides and oxides by H₂, the mean absolute error was 0.46 eV (20% of the mean size) in ωB97M-V, 0.55 (23%) in ωB97M(2) and 0.35 (15%) in CCSD(T). So ωB97M-V missed our pass mark (0.5 eV and 15%). On the 26 reactions by which the slabs' methods were checked, the mean absolute error was 0.72 eV (21% of the mean size) in ωB97M-V, 0.85 (25%) in ωB97M(2) and 0.32 (9.4%) in CCSD(T). On the 3 that burn ligands, the mean absolute error was 1.68 eV (2.7% of the mean size) in ωB97M-V, 1.68 (2.7%) in ωB97M(2) and 0.32 (2.1%) in CCSD(T) (on the 1 that gave a value). No scored case had Rh or Ir.", "enthalpy_at_25_°C_eV": {"CCSD(T)": 2.69, "ωB97M-V": 2.38, "ωB97M(2)": 3.26}}}, "doses": [{"dose": "Ru(EtCp)2", "sum": "Ru(EtCp)2(g) → Ru(s) + 2 CCHCHC(C)CHC* + 6 H2(g)", "steps": [{"step": "Ru(EtCp)2(g) → Ru(EtCp)2*", "rev-vdW-DF2": [-1.45, 0.0, 3.7, 3.6, 3.6], "r²SCAN+rVV10": [-1.83, 0.0, 3.7, 3.6, 3.6], "optB88-vdW": [-1.45, 0.0, 3.7, 3.6, 3.6], "RPBE": [0.58, 0.58, -7.1, -5.9, -5.1]}, {"step": "Ru(EtCp)2* → Ru(cyclo[C(CHCH3)CHCHCHCH])(EtCp)* + H*", "rev-vdW-DF2": [-2.03, 0.39, 10.0, 10.5, 10.9], "r²SCAN+rVV10": [-2.22, 0.37, 10.3, 10.8, 11.1], "optB88-vdW": [-1.85, 0.52, 8.6, 9.4, 10.0], "RPBE": [-0.9, 0.7, 6.8, 7.9, 8.7], "bonds_at_the_saddle": "C–H 1.45 Å", "log10_prefactor": 14.0}, {"step": "Ru(cyclo[C(CHCH3)CHCHCHCH])(EtCp)* → Ru(EtCp)* + cyclo[C(CHCH3)CHCHCHCH]*", "rev-vdW-DF2": [-0.86, 0.1, 12.1, 12.3, 12.5], "r²SCAN+rVV10": [-0.89, 0.13, 11.8, 12.1, 12.3], "optB88-vdW": [-0.93, 0.07, 12.5, 12.7, 12.8], "RPBE": [-1.11, 0.18, 11.3, 11.6, 11.9], "bonds_at_the_saddle": "Ru–C 2.59 Å", "log10_prefactor": 13.2}, {"step": "Ru(EtCp)* → Ru(cyclo[C(CHCH3)CHCHCHCH])* + H*", "rev-vdW-DF2": [-0.16, 0.72, 6.3, 7.3, 8.1], "r²SCAN+rVV10": [-0.23, 0.71, 6.4, 7.4, 8.2], "optB88-vdW": [0.09, 0.83, 5.1, 6.3, 7.2], "RPBE": [0.87, 1.09, 2.3, 4.0, 5.3], "bonds_at_the_saddle": "C–H 1.62 Å", "log10_prefactor": 13.6}, {"step": "Ru(cyclo[C(CHCH3)CHCHCHCH])* → Ru* + cyclo[C(CHCH3)CHCHCHCH]*", "rev-vdW-DF2": [-0.47, 0.45, 7.8, 8.7, 9.4], "r²SCAN+rVV10": [-0.49, 0.44, 8.0, 8.9, 9.5], "optB88-vdW": [-0.51, 0.43, 8.1, 8.9, 9.6], "RPBE": [-0.56, 0.45, 7.9, 8.8, 9.4], "bonds_at_the_saddle": "Ru–C 2.54 Å", "log10_prefactor": 12.7}, {"step": "cyclo[C(CHCH3)CHCHCHCH]* → cyclo[C(CHCH2)CHCHCHCH]* + H*", "times": "2", "rev-vdW-DF2": [-0.41, 0.56, 8.0, 8.8, 9.4], "r²SCAN+rVV10": [-0.52, 0.54, 8.2, 9.0, 9.6], "optB88-vdW": [-0.26, 0.66, 6.9, 7.9, 8.7], "RPBE": [-0.18, 0.69, 6.5, 7.6, 8.4], "bonds_at_the_saddle": "C–H 1.38 Å", "log10_prefactor": 13.7}, {"step": "cyclo[C(CHCH2)CHCHCHCH]* → cyclo[C(CHCH)CHCHCHCH]* + H*", "times": "2", "rev-vdW-DF2": [-0.18, 0.42, 9.8, 10.3, 10.7], "r²SCAN+rVV10": [-0.22, 0.42, 9.8, 10.4, 10.8], "optB88-vdW": [-0.1, 0.49, 9.0, 9.7, 10.2], "RPBE": [-0.09, 0.5, 8.9, 9.6, 10.1], "bonds_at_the_saddle": "C–H 1.59 Å", "log10_prefactor": 14.0}, {"step": "cyclo[C(CHCH)CHCHCHCH]* → cyclo[C(CHC)CHCHCHCH]* + H*", "times": "2", "rev-vdW-DF2": [-0.24, 0.36, 10.5, 11.0, 11.4], "r²SCAN+rVV10": [-0.29, 0.35, 10.5, 11.0, 11.4], "optB88-vdW": [-0.18, 0.4, 10.0, 10.6, 11.0], "RPBE": [-0.21, 0.38, 10.2, 10.8, 11.2], "bonds_at_the_saddle": "C–H 1.61 Å", "log10_prefactor": 14.1}, {"step": "cyclo[C(CHC)CHCHCHCH]* → CHCHCHC(CH)CHC*", "times": "2", "rev-vdW-DF2": [0.29, 0.95, 3.1, 4.8, 6.0], "r²SCAN+rVV10": [0.22, 1.0, 2.5, 4.3, 5.5], "optB88-vdW": [0.44, 1.01, 2.5, 4.2, 5.5], "RPBE": [0.43, 1.0, 2.5, 4.3, 5.5], "bonds_at_the_saddle": "C–C 1.99 Å", "log10_prefactor": 13.1}, {"step": "CHCHCHC(CH)CHC* → CCHCHC(CH)CHC* + H*", "times": "2", "rev-vdW-DF2": [-0.34, 0.25, 11.5, 11.8, 12.1], "r²SCAN+rVV10": [-0.38, 0.25, 11.5, 11.8, 12.1], "optB88-vdW": [-0.31, 0.27, 11.2, 11.6, 11.9], "RPBE": [-0.33, 0.25, 11.4, 11.8, 12.0], "bonds_at_the_saddle": "C–H 1.60 Å", "log10_prefactor": 14.0}, {"step": "CCHCHC(CH)CHC* → CCHCHC(C)CHC* + H*", "times": "2", "rev-vdW-DF2": [-0.23, 0.34, 10.6, 11.2, 11.6], "r²SCAN+rVV10": [-0.27, 0.39, 10.1, 10.7, 11.2], "optB88-vdW": [-0.18, 0.29, 11.2, 11.6, 12.0], "RPBE": [-0.19, 0.18, 12.4, 12.6, 12.8], "bonds_at_the_saddle": "C–H 1.61 Å", "log10_prefactor": 14.2}, {"step": "2 H* → H2*, with no saddle by assumption", "times": "6", "note": "Many starts of H2* fell apart as they relaxed on the learned potential PET-MAD, so the simulation lets it split and rejoin with no saddle, beside any path that has one. DFT didn't test that.", "reaction_energy_eV": {"rev-vdW-DF2": 0.71, "r²SCAN+rVV10": 0.77, "optB88-vdW": 0.67, "RPBE": 0.66}}, {"step": "H2* → H2(g)", "times": "6", "rev-vdW-DF2": [0.52, 0.52, 9.1, 9.9, 10.5], "r²SCAN+rVV10": [0.69, 0.69, 7.3, 8.5, 9.3], "optB88-vdW": [0.44, 0.44, 9.9, 10.6, 11.1], "RPBE": [0.28, 0.28, 11.6, 12.0, 12.3], "log10_prefactor": 14.5}, {"step": "Ru* → Ru(s)", "reaction_energy_eV": {"rev-vdW-DF2": -1.34, "r²SCAN+rVV10": -1.37, "optB88-vdW": -1.26, "RPBE": -1.24}}]}, {"dose": "CH3CH2I", "sum": "2 CCHCHC* + 2 CCHC* → 2 CCHCHC(C)CHC*", "steps": [{"step": "CCHC* → CHC* + C*", "times": "2", "rev-vdW-DF2": [-0.33, 0.91, 4.3, 5.9, 7.1], "r²SCAN+rVV10": [-0.47, 0.86, 4.7, 6.3, 7.4], "optB88-vdW": [-0.3, 0.95, 3.9, 5.6, 6.8], "RPBE": [-0.27, 0.96, 3.7, 5.5, 6.7], "bonds_at_the_saddle": "C–C 1.90 Å", "log10_prefactor": 13.9}, {"step": "CCHCHC* + CHC* → CCHCHCCHC*", "times": "2", "rev-vdW-DF2": [0.03, 1.13, 0.9, 3.0, 4.5], "r²SCAN+rVV10": [0.11, 1.23, -0.1, 2.2, 3.8], "optB88-vdW": [-0.01, 1.15, 0.8, 2.9, 4.4], "RPBE": [0.05, 1.18, 0.4, 2.6, 4.2], "bonds_at_the_saddle": "C–C 1.89 Å", "log10_prefactor": 13.0}, {"step": "CCHCHCCHC* + C* → CCHCHC(C)CHC*", "times": "2", "rev-vdW-DF2": [0.17, 1.16, 0.6, 2.7, 4.3], "r²SCAN+rVV10": [0.28, 1.32, -1.2, 1.3, 3.0], "optB88-vdW": [0.17, 1.07, 1.5, 3.5, 4.9], "RPBE": [0.19, 1.01, 2.1, 4.0, 5.3], "bonds_at_the_saddle": "C–C 2.16 Å", "log10_prefactor": 12.9}]}, {"dose": "H2", "sum": "4 CCHCHC(C)CHC* + 11 H2(g) → 2 CCHCHC* + 7 C2H4(g) + 2 CCHC*", "steps": [{"step": "H2(g) → H2*", "times": "11", "rev-vdW-DF2": [-0.52, 0.0, 5.8, 5.7, 5.7], "r²SCAN+rVV10": [-0.69, 0.0, 5.8, 5.7, 5.7], "optB88-vdW": [-0.44, 0.0, 5.8, 5.7, 5.7], "RPBE": [-0.28, 0.0, 5.8, 5.7, 5.7]}, {"step": "H2* → 2 H*, with no saddle by assumption", "times": "11", "note": "Many starts of H2* fell apart as they relaxed on the learned potential PET-MAD, so the simulation lets it split and rejoin with no saddle, beside any path that has one. DFT didn't test that.", "reaction_energy_eV": {"rev-vdW-DF2": -0.71, "r²SCAN+rVV10": -0.77, "optB88-vdW": -0.67, "RPBE": -0.66}}, {"step": "CCHCHC(C)CHC* + H* → CCHCHC(CH)CHC*", "times": "4", "rev-vdW-DF2": [0.23, 0.57, 7.3, 8.4, 9.2], "r²SCAN+rVV10": [0.27, 0.66, 6.3, 7.6, 8.6], "optB88-vdW": [0.18, 0.47, 8.4, 9.3, 10.0], "RPBE": [0.19, 0.37, 9.4, 10.2, 10.7], "bonds_at_the_saddle": "C–H 1.61 Å", "log10_prefactor": 13.5}, {"step": "CCHCHC(CH)CHC* → CCHCHCCHC* + CH*", "times": "4", "rev-vdW-DF2": [-0.44, 0.61, 7.0, 8.1, 9.0], "r²SCAN+rVV10": [-0.51, 0.71, 5.9, 7.2, 8.2], "optB88-vdW": [-0.47, 0.52, 8.0, 8.9, 9.6], "RPBE": [-0.5, 0.42, 9.0, 9.8, 10.4], "bonds_at_the_saddle": "C–C 1.93 Å", "log10_prefactor": 13.5}, {"step": "CCHCHCCHC* → CCHCHC* + CHC*", "times": "4", "rev-vdW-DF2": [-0.03, 1.11, 2.3, 4.3, 5.7], "r²SCAN+rVV10": [-0.11, 1.12, 2.2, 4.2, 5.6], "optB88-vdW": [0.01, 1.16, 1.7, 3.8, 5.3], "RPBE": [-0.05, 1.13, 2.1, 4.1, 5.6], "bonds_at_the_saddle": "C–C 1.89 Å", "log10_prefactor": 14.0}, {"step": "CCHCHC* → CHCHC* + C*", "times": "2", "rev-vdW-DF2": [0.28, 1.3, -0.4, 1.9, 3.6], "r²SCAN+rVV10": [0.14, 1.3, -0.4, 2.0, 3.6], "optB88-vdW": [0.3, 1.33, -0.7, 1.7, 3.4], "RPBE": [0.34, 1.35, -1.0, 1.5, 3.2], "bonds_at_the_saddle": "C–C 2.00 Å", "log10_prefactor": 13.4}, {"step": "CHCHC* → CCHC* + H*", "times": "2", "rev-vdW-DF2": [0.09, 0.65, 7.6, 8.6, 9.3], "r²SCAN+rVV10": [0.06, 0.66, 7.5, 8.5, 9.2], "optB88-vdW": [0.17, 0.73, 6.7, 7.9, 8.7], "RPBE": [0.14, 0.7, 7.0, 8.1, 8.9], "bonds_at_the_saddle": "C–H 1.67 Å", "log10_prefactor": 14.3}, {"step": "CH* → C* + H*", "rev-vdW-DF2": [0.05, 0.84, 5.2, 6.6, 7.6], "r²SCAN+rVV10": [-0.04, 0.82, 5.4, 6.8, 7.8], "optB88-vdW": [0.11, 0.9, 4.6, 6.1, 7.2], "RPBE": [0.12, 0.9, 4.7, 6.2, 7.2], "bonds_at_the_saddle": "C–H 1.62 Å", "log10_prefactor": 14.1}, {"step": "CH* + C* → CHC*", "times": "3", "rev-vdW-DF2": [0.3, 1.35, -1.4, 1.1, 2.9], "r²SCAN+rVV10": [0.41, 1.48, -2.8, 0.0, 1.9], "optB88-vdW": [0.32, 1.36, -1.5, 1.1, 2.8], "RPBE": [0.26, 1.31, -0.9, 1.5, 3.2], "bonds_at_the_saddle": "C–C 2.12 Å", "log10_prefactor": 13.0}, {"step": "CHC* + H* → CH2C*", "times": "7", "rev-vdW-DF2": [0.1, 0.9, 3.8, 5.4, 6.6], "r²SCAN+rVV10": [0.18, 0.94, 3.3, 5.1, 6.3], "optB88-vdW": [-0.03, 0.91, 3.7, 5.4, 6.6], "RPBE": [-0.05, 0.89, 3.9, 5.6, 6.8], "bonds_at_the_saddle": "C–H 1.48 Å", "log10_prefactor": 13.4}, {"step": "CH2C* + H* → CH2CH*", "times": "7", "rev-vdW-DF2": [0.52, 0.62, 6.5, 7.7, 8.5], "r²SCAN+rVV10": [0.57, 0.66, 6.1, 7.3, 8.2], "optB88-vdW": [0.5, 0.62, 6.5, 7.7, 8.5], "RPBE": [0.49, 0.6, 6.7, 7.8, 8.6], "bonds_at_the_saddle": "C–H 1.52 Å", "log10_prefactor": 13.1}, {"step": "CH2CH* + H* → C2H4*", "times": "7", "rev-vdW-DF2": [0.31, 0.59, 6.7, 7.9, 8.7], "r²SCAN+rVV10": [0.35, 0.62, 6.4, 7.6, 8.4], "optB88-vdW": [0.27, 0.59, 6.7, 7.9, 8.7], "RPBE": [0.28, 0.58, 6.8, 8.0, 8.7], "bonds_at_the_saddle": "C–H 1.57 Å", "log10_prefactor": 13.1}, {"step": "C2H4* → C2H4(g)", "times": "7", "rev-vdW-DF2": [1.45, 1.45, 1.4, 4.1, 6.0], "r²SCAN+rVV10": [1.72, 1.72, -1.5, 1.7, 3.9], "optB88-vdW": [1.28, 1.28, 3.3, 5.6, 7.3], "RPBE": [0.53, 0.53, 11.2, 12.2, 12.9], "log10_prefactor": 16.9}]}]}, "competing_reactions": {"fastest_steps_of_each_reactant_and_ligand": {"Ru(EtCp)2*": [{"step": "Ru(EtCp)2* → Ru(cyclo[C(CHCH3)CHCHCHCH])(EtCp)* + H*", "values": "as above"}, {"step": "Ru(EtCp)2* → Ru(EtCp)2(g)", "rev-vdW-DF2": [1.45, 1.45, 2.1, 4.8, 6.7], "r²SCAN+rVV10": [1.83, 1.83, -1.9, 1.5, 3.8], "optB88-vdW": [1.45, 1.45, 2.1, 4.8, 6.6], "RPBE": [-0.58, 0.0, 13.0, 13.1, 13.1], "log10_prefactor": 17.6}, {"step": "Ru(EtCp)2* → Ru(EtCp)* + (EtCp)*", "rev-vdW-DF2": [-2.26, 1.25, 0.6, 2.7, 4.2], "r²SCAN+rVV10": [-2.43, 1.25, 0.6, 2.8, 4.3], "optB88-vdW": [-2.22, 1.31, 0.0, 2.2, 3.8], "RPBE": [-1.53, 1.61, -3.2, -0.4, 1.6], "bonds_at_the_saddle": "Ru–C 2.23 Å", "log10_prefactor": 13.7}], "CH3CH2I*": [{"step": "CH3CH2I* → C2H5* + I*", "note": "In DFT further bonds parted beyond its top.", "rev-vdW-DF2": [-1.63, 0.1, 12.6, 12.7, 12.8], "r²SCAN+rVV10": [-1.84, 0.13, 12.3, 12.5, 12.6], "optB88-vdW": [-1.51, 0.11, 12.5, 12.7, 12.7], "RPBE": [-1.32, 0.16, 12.0, 12.2, 12.4], "bonds_at_the_saddle": "C–I 2.59 Å", "log10_prefactor": 13.6}, {"step": "CH3CH2I* → C2H4* + H* + I*", "note": "In DFT further bonds parted beyond its top. No minimum was found for CH2CH2I*, whose pieces stand for it.", "rev-vdW-DF2": [-2.09, 0.1, 12.6, 12.7, 12.8], "r²SCAN+rVV10": [-2.39, 0.13, 12.3, 12.5, 12.6], "optB88-vdW": [-1.86, 0.11, 12.5, 12.6, 12.7], "RPBE": [-1.54, 0.17, 12.0, 12.2, 12.3], "bonds_at_the_saddle": "C–H 1.17 Å", "log10_prefactor": 13.6}, {"step": "CH3CH2I* → CH3CH2I(g)", "rev-vdW-DF2": [1.43, 1.43, 1.5, 4.0, 5.7], "r²SCAN+rVV10": [1.64, 1.64, -0.8, 2.1, 4.1], "optB88-vdW": [1.4, 1.4, 1.8, 4.3, 6.0], "RPBE": [0.44, 0.44, 12.0, 12.7, 13.1], "log10_prefactor": 16.6}], "H2*": [{"step": "H2* → 2 H*", "rev-vdW-DF2": [-0.71, 0.04, 13.0, 13.1, 13.1], "r²SCAN+rVV10": [-0.77, 0.02, 13.0, 13.1, 13.1], "optB88-vdW": [-0.67, 0.05, 13.0, 13.1, 13.1], "RPBE": [-0.66, 0.04, 13.0, 13.1, 13.1], "bonds_at_the_saddle": "H–H 1.18 Å", "log10_prefactor": 13.4}, {"step": "H2* → H2(g)", "values": "as above"}], "(EtCp)*": [{"step": "(EtCp)* → cyclo[C(CHCH3)CHCHCHCH]* + H*", "rev-vdW-DF2": [-0.63, 0.17, 12.1, 12.3, 12.4], "r²SCAN+rVV10": [-0.68, 0.17, 12.1, 12.2, 12.4], "optB88-vdW": [-0.57, 0.24, 11.4, 11.7, 11.9], "RPBE": [-0.48, 0.24, 11.3, 11.6, 11.8], "bonds_at_the_saddle": "C–H 1.46 Å", "log10_prefactor": 13.7}]}, "the_precursor_alone": {"about": "One dose and purge of the precursor on the clean face at 400 °C, in rev-vdW-DF2's simulation.", "gases_given_off_less_taken_up_per_nm2": {"H2(g)": 7.3, "Ru(EtCp)2(g)": -1.3}, "left_on_each_nm2": {"CCHCHC*": 2.7, "CCHCHC(C)CHC*": 0.63, "CCHC*": 0.59, "CCHCHCCHC*": 0.1}, "one_of_its_routes": "Ru(EtCp)2(g) → Ru(s) + 2 CCHCHC(C)CHC* + 6 H2(g)", "steps": [{"step": "Ru(EtCp)2(g) → Ru(EtCp)2*", "values": "as above"}, {"step": "Ru(EtCp)2* → Ru(cyclo[C(CHCH3)CHCHCHCH])(EtCp)* + H*", "values": "as above"}, {"step": "Ru(cyclo[C(CHCH3)CHCHCHCH])(EtCp)* → Ru(EtCp)* + cyclo[C(CHCH3)CHCHCHCH]*", "values": "as above"}, {"step": "Ru(EtCp)* → Ru(cyclo[C(CHCH3)CHCHCHCH])* + H*", "values": "as above"}, {"step": "Ru(cyclo[C(CHCH3)CHCHCHCH])* → Ru* + cyclo[C(CHCH3)CHCHCHCH]*", "values": "as above"}, {"step": "cyclo[C(CHCH3)CHCHCHCH]* → cyclo[C(CHCH2)CHCHCHCH]* + H*", "times": "2", "values": "as above"}, {"step": "cyclo[C(CHCH2)CHCHCHCH]* → cyclo[C(CHCH)CHCHCHCH]* + H*", "times": "2", "values": "as above"}, {"step": "cyclo[C(CHCH)CHCHCHCH]* → cyclo[C(CHC)CHCHCHCH]* + H*", "times": "2", "values": "as above"}, {"step": "cyclo[C(CHC)CHCHCHCH]* → CHCHCHC(CH)CHC*", "times": "2", "values": "as above"}, {"step": "CHCHCHC(CH)CHC* → CCHCHC(CH)CHC* + H*", "times": "2", "values": "as above"}, {"step": "CCHCHC(CH)CHC* → CCHCHC(C)CHC* + H*", "times": "2", "values": "as above"}, {"step": "2 H* → H2*, with no saddle by assumption", "times": "6", "values": "as above"}, {"step": "H2* → H2(g)", "times": "6", "values": "as above"}, {"step": "Ru* → Ru(s)", "values": "as above"}]}, "by_thermodynamics": {"about": "Each reactant's most favourable overall reaction by itself or with the film, whatever its rate, among the calculated solids and this network's gases, by rev-vdW-DF2's free energy at 300 °C.", "Ru(EtCp)2": {"reaction": "Ru(EtCp)2(g) → Ru(s) + 19/2 C(s) + 9/2 CH4(g)", "electronic energy, and free energy at 200, 300 and 400 °C with each gas at 1 bar, in eV": {"rev-vdW-DF2": [-4.77, -7.06, -7.48, -7.89], "r²SCAN+rVV10": [-4.83, -7.13, -7.55, -7.95], "optB88-vdW": [-4.96, -7.26, -7.68, -8.08], "RPBE": [-3.83, -6.12, -6.54, -6.95]}, "agreement": "The functionals agree on the sign at 300 °C, where they differ by up to 1.14 eV, or 16% of its mean size."}, "CH3CH2I": {"reaction": "CH3CH2I(g) → C(s) + CH4(g) + HI(g)", "electronic energy, and free energy at 200, 300 and 400 °C with each gas at 1 bar, in eV": {"rev-vdW-DF2": [-0.24, -0.93, -1.03, -1.14], "r²SCAN+rVV10": [-0.23, -0.91, -1.02, -1.12], "optB88-vdW": [-0.24, -0.92, -1.03, -1.14], "RPBE": [-0.18, -0.86, -0.97, -1.08]}, "agreement": "The functionals agree on the sign at 300 °C, where they differ by up to 0.06 eV, or 6% of its mean size."}, "H2": "none"}, "decomposition_in_the_gas": {"method": "Single points in Gaussian bases in our DFT code, on PBE0-D3(BJ) structures, for the single steps that a search with the learned potential OrbMol-v2 found likeliest. Saddles have transition-state theory's rates, and bonds that break without one a ceiling, from rejoining at every collision. The rates are for 10 Pa of the vapour in 100 Pa of N2, and are forward ones alone, so less is lost where the products rejoin. Surfaces, chains and routes of several steps aren't counted, and can be far faster. Against 5 measured rates of silanes' and aluminium alkyls' eliminations at high pressure, the rates were off by a mean factor of 18.1 in ωB97M-V, 19.8 in PBE0-D3(BJ) and 86.0 in r²SCAN-D4. As free-energy barriers, in ωB97M-V, 8 differences between them of over 0.2 eV (0.68 on average) were 29% off, and 100% had the right sign. So ωB97M-V missed our pass mark (tenfold, with differences under 50% off and 85% right in sign). No transition metal's rate was checked, nor the slowing at low pressure. These rates aren't in the simulation.", "Ru(EtCp)2": {"fastest_at_400_°C": "Ru(EtCp)2 → Ru(cyclo[C(CH2)CHCHCHCH])(EtCp) + CH3", "log10 of a ceiling on the calculated channels' forward rate per second at 200, 300 and 400 °C": {"ωB97M-V": [-18.3, -11.7, -7.0], "PBE0-D3(BJ)": [-16.8, -10.4, -5.9], "r²SCAN-D4": [-13.3, -7.5, -3.5], "ωB97M(2)": [-18.6, -11.9, -7.2], "CCSD(T)": [-17.8, -11.2, -6.6]}}, "CH3CH2I": {"fastest_at_400_°C": "CH3CH2I → C2H5 + I", "log10 of a ceiling on the calculated channels' forward rate per second at 200, 300 and 400 °C": {"ωB97M-V": [-9.1, -5.1, -2.4], "PBE0-D3(BJ)": [-9.4, -5.3, -2.5], "r²SCAN-D4": [-8.0, -4.2, -1.5], "ωB97M(2)": [-10.2, -6.0, -3.1], "CCSD(T)": [-10.0, -5.8, -3.0]}}, "H2": {"fastest_at_400_°C": "H2 → 2 H", "log10 of a ceiling on the calculated channels' forward rate per second at 200, 300 and 400 °C": {"ωB97M-V": [-39.8, -31.6, -25.8], "PBE0-D3(BJ)": [-38.0, -30.1, -24.5], "r²SCAN-D4": [-39.4, -31.3, -25.6], "ωB97M(2)": [-39.8, -31.6, -25.8], "CCSD(T)": [-40.2, -31.9, -26.1]}}}}, "simulated_growth": {"about": "Simulated every 25 °C. Growth is the metal's atoms a nm² in the last cycle, and counts from 0.15. It's unlimited, as in chemical vapour deposition, if it's over 30 or if a dose of the precursor by itself still deposits over a quarter as much after 200 to 1,900 s of it, on the shared steps, which lack any traps or routes that this cycle's add. That deposit may then still be changing, by tenfold or more. What one reactant deposits otherwise is named at about that share, and etching is a net loss of the metal. Such rates assume an endless supply of gas. Self-limited growth needn't be saturated, since the cycle may clear the residues that stop a reactant by itself. A window is where growth is self-limited, the metal's share of the deposit is within 9 at.% of the film's, the precursor doesn't go on depositing with its residues, and no foreign solid is named. One is named only if it's favoured at the end of every dose (in unlimited growth, of the precursor's), among the elements and the incomplete set of compounds, nearly all binary, that were calculated. The face also has to hold over one atom a nm² of each of its foreign elements, even if only in whole ligands, so a solid may be favoured within a window too. Of several, the one that gains most for each of its atoms is named, though another may be more stable. Wherever growth passed those tests as self-limited, up to five cycles were also run with the precursor's dose 100 times as long, and likewise with that of any co-reactant with Al or Zn. The precursor's part of a deposit is its metal, and that co-reactant's is all the rest. Unless that part was then under 4.5 atoms a nm², or under 7.5 times the usual growth, whole runs followed with the dose 10 and 100 times as long, and one that swings gives its mean. A rise from one length to the next is steep if each usual dose's length adds over 0.15 atoms a nm², and over a quarter of the usual growth. Growth doesn't count as self-limited where that part passes 45 atoms a nm² (80 for the precursor on a metal, with a co-reactant of Si or B, or with one of Al or Zn where the precursor alone deposits under 0.15) with or after a steep rise, even if it then levels off. Where the hundredfold dose gave under 45, but over 13.5 and over 22.5 times the usual growth, a dose 1,000 times as long was run too, which counts only if its own rise is steep. All those runs start from the clean face, which a longer dose can poison sooner, so a rise can be missed. The amounts are given up to 400 °C, and not for the further runs. All four functionals put every checked deposition from a halide, a carbonyl or RuO4 too far uphill, by about half of its enthalpy's mean size, so a lack of growth, or etching, may be false even where they agree.", "doubt": "The precursor's carbon has no sink in the model's main runs, so any that stays shuts the face, and limits the growth by assumption. A lack of deposition by the precursor alone, or a window's upper end, is therefore no sign that it's stable. In the other limit, if its carbon can also become graphite with no barrier, which may be too easy, the precursor alone first goes on depositing at 250 °C in rev-vdW-DF2. Only bare C atoms and chains become graphite, so any other fragments can jam the face, and delay that by over 100 K.", "rev-vdW-DF2": {"outcomes": {"50 to 450 °C": "no growth of Ru, with solid C favoured", "475 to 650 °C": "self-limited growth, with solid C favoured"}, "°C": [100, 150, 200, 250, 300, 350, 400], "Ru in a cycle": [0, 0, 0, 0, 0.01, 0.042, 0.075], "Ru from the precursor alone, with no sink for its carbon": [0, 0, 0, 0, 0, 0, 0], "Ru from the precursor alone, if its residues can form solids, and its carbon graphite, with no barrier": [0, 0, 0, 1.8, 3.1, 43, 700], "C left in broken ligands by its first dose": [18, 18, 18, 18, 18, 18, 18], "at_400_°C_where_the_cycles_give_no_growth": {"left_on_each_nm2": {"I*": 6.8, "CCHCHC*": 2.8, "CCHC*": 0.81, "CCHCHC(C)CHC*": 0.36}, "most_limiting_step": "CH3* + H* → CH4*, in the dose and purge of H2. Its barrier on the bare face is 1.16 eV. Made ten times faster both ways, it raises the growth a few cycles later from 0.075 to 0.76, the most of 29 tried that pile up no residue. Over the last 20 of 200 more cycles the mean growth is 0.76 with that haste, and 0.075 without."}}, "r²SCAN+rVV10": {"outcomes": {"50 to 300 °C": "no growth of Ru, with solid C favoured", "325 to 650 °C": "self-limited growth, with solid C favoured"}, "°C": [100, 150, 200, 250, 300, 350, 400], "Ru in a cycle": [0, 0, 0, 0, 0.053, 0.38, 0.66], "Ru from the precursor alone, with no sink for its carbon": [0, 0, 0, 0, 0, 0, 0], "Ru from the precursor alone, if its residues can form solids, and its carbon graphite, with no barrier": [0, 0, 0, 1.6, 1.9, 4.8, 87], "C left in broken ligands by its first dose": [20, 19, 19, 19, 18, 18, 18], "at_300_°C_where_the_cycles_give_no_growth": {"left_on_each_nm2": {"I*": 6.9, "CCHCHC*": 4.0, "C*": 0.2, "CCHC*": 0.15}, "most_limiting_step": "CH3* + H* → CH4*, in the dose and purge of H2. Its barrier on the bare face is 1.28 eV. Made ten times faster both ways, it raises the growth a few cycles later from 0.053 to 1.2, the most of 20 tried that pile up no residue. Over the last 20 of 200 more cycles the mean growth is 1.2 with that haste, and 0.053 without."}}, "optB88-vdW": {"outcomes": {"50 to 625 °C": "no growth of Ru, with solid C favoured", "650 °C": "self-limited growth, with solid C favoured"}, "°C": [100, 150, 200, 250, 300, 350, 400], "Ru in a cycle": [0, 0, 0, 0, 0.017, 0.033, 0.038], "Ru from the precursor alone, with no sink for its carbon": [0, 0, 0, 0, 0, 0, 0], "Ru from the precursor alone, if its residues can form solids, and its carbon graphite, with no barrier": [0, 0, 0, 1.9, 3.5, 43, 640], "C left in broken ligands by its first dose": [18, 18, 18, 18, 17, 17, 15], "at_400_°C_where_the_cycles_give_no_growth": {"left_on_each_nm2": {"I*": 6.7, "CCHCHC*": 2.5, "CCHC*": 0.59, "C*": 0.52}, "most_limiting_step": "CH3* + H* → CH4*, in the dose and purge of H2. Its barrier on the bare face is 1.06 eV. Made ten times faster both ways, it raises the growth a few cycles later from 0.038 to 0.68, the most of 29 tried that pile up no residue. Over the last 20 of 200 more cycles the mean growth is 0.68 with that haste, and 0.038 without."}}, "RPBE": {"outcomes": {"50 °C": "no growth of Ru, with solid C favoured", "75 to 100 °C": "no growth of Ru", "125 to 625 °C": "no growth of Ru, with solid C favoured", "650 °C": "no growth of Ru"}, "°C": [100, 150, 200, 250, 300, 350, 400], "Ru in a cycle": [0, 0, 0, 0, 0, 0, 0], "Ru from the precursor alone, with no sink for its carbon": [0, 0, 0, 0, 0, 0, 0], "Ru from the precursor alone, if its residues can form solids, and its carbon graphite, with no barrier": [0, 0, 0, 0, 0, 0, 0], "C left in broken ligands by its first dose": [0, 0, 0, 0, 0, 0, 0], "at_400_°C_where_the_cycles_give_no_growth": {"left_on_each_nm2": {"I*": 4.4, "C*": 3.9}}}, "rev-vdW-DF2, if every adsorbate crowds every other": {"50 to 550 °C": "no growth of Ru, with solid C favoured", "575 to 650 °C": "self-limited growth, with solid C favoured"}, "rev-vdW-DF2, if a metal atom can join or leave the film with one halogen, as at a kink": {"50 to 450 °C": "no growth of Ru, with solid C favoured", "475 to 650 °C": "self-limited growth, with solid C favoured"}}, "one_simulated_cycle": {"about": "Cycle 4 of rev-vdW-DF2's simulation at 475 °C, on each nm². Only the largest amounts are given.", "doses": [{"dose": "Ru(EtCp)2", "gases_given_off_less_taken_up": {"H2(g)": 0.77, "Ru(EtCp)2(g)": -0.17, "I(g)": 0.021}, "left_after_its_purge": {"I*": 5.3, "CCHCHC*": 1.7, "CCHC*": 1.4, "CCHCHC(C)CHC*": 0.8, "C*": 0.15, "C2*": 0.073}}, {"dose": "CH3CH2I", "gases_given_off_less_taken_up": {"CH3CH2I(g)": -8.0, "C2H4(g)": 7.0, "H2(g)": 5.5, "I2(g)": 2.6, "I(g)": 1.1}, "left_after_its_purge": {"I*": 6.8, "CCHCHC(C)CHC*": 1.8, "CCHCHC*": 1.0, "CCHC*": 0.68}}, {"dose": "H2", "gases_given_off_less_taken_up": {"H2(g)": -4.3, "HI(g)": 1.4, "CH4(g)": 1.2, "C2H4(g)": 0.8, "C2H2(g)": 0.74, "I(g)": 0.069, "I2(g)": 0.0073}, "left_after_its_purge": {"I*": 5.3, "CCHC*": 1.6, "CCHCHC*": 1.5, "C*": 0.72, "CCHCHC(C)CHC*": 0.4, "C2*": 0.22}}]}, "simulated_window_up_to_400_°C": {"rev-vdW-DF2": "none", "r²SCAN+rVV10": "none", "optB88-vdW": "none", "RPBE": "none", "agreement": "No functional has one.", "rev-vdW-DF2, if every adsorbate crowds every other": "none", "rev-vdW-DF2, if a metal atom can join or leave the film with one halogen, as at a kink": "none", "self-limited growth, without the window's other conditions": {"rev-vdW-DF2": "none", "r²SCAN+rVV10": "325 to 400 °C", "optB88-vdW": "none", "RPBE": "none"}}}